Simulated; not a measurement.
{"formula": "ZrNb3C4", "space_group": "R-3m", "property": "surface energy and work function", "of": {"face": "(0 1 -1 2)", "termination": "half a plane of C, with half a plane of Nb at 0.69 Å, half a plane of C at 1.38 Å and ZrNb at 2.06 Å beneath it as cut"}, "method": {"name": "r²SCAN on a slab", "program": "dft", "known_error": "In our r²SCAN tests, work functions were 0.2 eV too low on average and up to 0.7 (37 faces of 16 crystals), and five elements' mean surface energies within 21% of measurement; compounds' are untested."}, "notes": ["The surface stress is rough: in our test on one face of a metal, it went from 0.8 to 1.9 N/m with the mesh and the thickness.", "The cut isn't flat, but goes round some atoms.", "The slab is bare and stoichiometric. A learned potential (PET-OMat) chose its cut and starting positions, from which r²SCAN relaxed it. A reconstruction may have been missed, and no other thickness was tried."], "values": {"surface_energy_J_per_m2": 2.74, "work_function_eV": 4.53, "tensile_surface_stress_averaged_over_directions_N_per_m": 0.9, "outer_atoms_move_out_from_slab_middle_A": {"C": -0.22}}, "structure": {"cell": {"a": 3.205, "c": 31.448}, "sites": [["Zr", "3a", 0, 0, 0], ["Nb", "3b", 0, 0, 0.5], ["Nb", "6c", 0, 0, 0.2482], ["C", "6c", 0, 0, 0.1259], ["C", "6c", 0, 0, 0.3778]], "relaxed_in": "r²SCAN", "starting_structure": "a calculated one from the Materials Project", "slab": {"atoms": 32, "thickness_A": 10.9, "surface_cell": {"a": 3.2, "b": 10.64, "gamma": 90.0}}}, "ground_state": {"method": "r²SCAN", "program": "dft", "energy_above_hull_meV_per_atom": 9, "magnetic_order": "none"}, "notes_on_the_results": {"notes": ["The cut breaks 29.3 Nb–Nb (3.16 to 3.20 Å), 17.6 Nb–C (2.25 Å), 11.7 Zr–C (2.32 Å), 5.9 Zr–Nb (3.25 Å) and 5.9 Zr–Zr (3.20 Å) bonds per nm², for the two new faces together.", "Another cut of this face gives 2.77 J/m²."]}, "run_times": {"this_property": ["The learned potential PET-OMat, first guess at the structure, which DFT may not use (8 atoms): 12 s on 4 vCPUs (Intel Xeon).", "The learned potential PET-OMat, screening and relaxations of candidate slabs, 3 runs (at most 112 atoms): from 25 s (1 face) to 2.5 min (14 faces) on 16 vCPUs (AMD EPYC), summing to 3.7 min.", "r²SCAN relaxation in a fixed cell (40 atoms, 36 k-points, cell with vacuum, 7 steps): 33 s on 16 vCPUs (Intel Xeon).", "r²SCAN single point (40 atoms, 85 k-points, cell with vacuum): 3 s on one H100 GPU.", "r²SCAN single point (8 atoms, 2,465 k-points): 42 s on 16 vCPUs (Intel Xeon).", "r²SCAN relaxation in a fixed cell, 4 runs (cell with vacuum): from 35 s (32 atoms, 84 k-points, 5 steps) to 99 s (64 atoms, 24 k-points, 7 steps) on 16 vCPUs (AMD EPYC), summing to 3.6 min.", "r²SCAN single point, 7 runs: from 23 s (8 atoms, 2,448 k-points) to 94 s (64 atoms, 54 k-points, cell with vacuum) on 16 vCPUs (AMD EPYC), summing to 5.2 min.", "Together these used 3.7 vCPU-hours and 3 s of an H100.", "These runs were for 5 cuts of its faces together."]}}